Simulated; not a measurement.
{"formula": "EuClF", "space_group": "P4/nmm", "property": "Mössbauer parameters", "of": {"nucleus": "151Eu"}, "method": {"name": "r²SCAN", "program": "dft", "known_error": "In our tests its isomer shifts missed 26 measured ones by 1.3 mm/s on average, of a range of 14."}, "notes": ["The parameters are for atoms at rest. Velocities are for the γ ray of 21.54 keV. The coupling is eQVzz, for the ground level's tabulated quadrupole moment Q of +903 mb (Stone, IAEA, INDC(NDS)-0833, 2021).", "The isomer shift is against EuF₃, from the density at the nucleus by a straight line that is fitted to the measured shifts of 26 sites. It spreads the shifts of Eu(II) about half as widely again as they are measured. For Eu(III) it has held only in oxides and a fluoride. Beside Cl and Br, r²SCAN left that ion partly divalent, and its shift 4 mm/s too low. We haven't compared this nucleus's calculated couplings with measured ones.", "Spin–orbit coupling is left out, which can move the gradients at and beside Eu. In our tests it moved some heavy elements' by next to nothing, and Bi's in Bi₂Se₃ by over half.", "The gradients are those of the magnetic state, whose order, uneven filling of the orbitals or slight distortion can give a site a gradient or an asymmetry that the structure's symmetry forbids.", "The line was fitted to shifts from −13.6 to +0.8 mm/s, so one outside that range may be further off.", "The remaining notes are on the crystal's structure and ground state.", "r²SCAN can make the volume of a compound of divalent Eu 5% too small.", "r²SCAN puts europium's filled 4f states too high, so the real gap may be much wider than r²SCAN's.", "r²SCAN can choose the wrong magnetic order, or give one to a crystal that really has none."], "caution": "The crystal's structure or ground state is in some doubt; see the notes after the results.", "structure": {"origin_choice": 2, "cell": {"a": 4.087, "c": 6.978}, "sites": [["Eu", "2c", 0.25, 0.25, 0.2053], ["Cl", "2c", 0.25, 0.25, 0.6456], ["F", "2a", 0.75, 0.25, 0]], "relaxed_in": "r²SCAN", "starting_structure": "a calculated one from the Materials Project"}, "values": {"sites": {"Eu": {"isomer_shift_mm_per_s": -14.6, "quadrupole_coupling_mm_per_s": 1.14, "Vzz_1e21_V_per_m2": 0.91, "asymmetry": 0, "Vzz_axis": "along c"}}}, "ground_state": {"method": "r²SCAN", "program": "dft", "energy_above_hull_meV_per_atom": 0, "magnetic_order": "ferromagnetic", "kind_of_order_is_decided_in_this_method": false}, "notes_on_the_results": {"notes": ["No hyperfine field is given, since in our tests at Eu and Gd its contact part was 3 to 8 times the whole measured field.", "The remaining notes are on the crystal's structure and ground state.", "The magnetic order is undecided, since the lowest states are too close to rank with confidence.", "The gap depends on the order: in r²SCAN and on the same k-points, another state, with opposed spins and no net moment, has a gap that is 0.15 eV wider."]}, "run_times": {"this_property": ["r²SCAN single point with electric field gradients (6 atoms, 392 k-points, spin-polarised): 28 s on 4 vCPUs (AMD EPYC)."]}}